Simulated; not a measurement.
{"series": "Ions by the loss of NtBu from Mo(NtBu)2Clₙ, in the gas", "what_changes": "the number of Cl ligands, n", "about": "These values are gathered from the members' own records, and the series may have further members that aren't given here. A pair of members is compared in the methods that have both. The methods disagree on it if two put it in opposite orders, each by more than any stated margin, and it's otherwise too close to tell if one is within that margin. Signs are counted likewise. A percentage is null where the mean size is within the margin. Agreement between methods doesn't show that they're right.", "quantities": [{"quantity": "the threshold at 0 K of dissociative attachment, with the electron on what is lost, in eV", "methods_and_checks": ["A threshold is the least energy that an electron has to bring for the parts at rest, with no barrier or resonance calculated, and a negative one means that the step gives out energy. Single points in PySCF, in a triple-zeta basis with diffuse functions (quadruple zeta for CCSD(T)), on ωB97X-D3(BJ) structures, with a shared spin–orbit shift and, unless the value is vertical, zero-point energy. A member may never have been made. Each ion has the lowest form that any start reached. Other isomers weren't searched for, and may lie lower. Thresholds of attachment aren't checked against measurements."], "members": [{"member": "e⁻ + Mo(NtBu)2 → Mo(NtBu) + NtBu⁻", "note": "The methods disagree on the spin of Mo(NtBu)2: the singlet is lower in B2GP-PLYP-D3(BJ), by up to 0.08 eV. The relaxed Mo(NtBu)2 is taken as the triplet in every method. The methods disagree on the spin of Mo(NtBu): the quintet is lower in PBE0-D3(BJ) and r²SCAN-D4, by up to 0.35 eV. The relaxed Mo(NtBu) is taken as the triplet in every method. Its own record has more doubts.", "ωB97M-V": 4.27, "PBE0-D3(BJ)": 4.59, "r²SCAN-D4": 4.77, "B2GP-PLYP-D3(BJ)": 4.87}, {"member": "e⁻ + Mo(NtBu)2Cl → Mo(NtBu)Cl + NtBu⁻", "note": "In the reference determinant of B2GP-PLYP-D3(BJ), Mo(NtBu)2Cl is a mixture of spins (⟨S²⟩ is 0.91, against 0.75 for a pure doublet), which makes B2GP-PLYP-D3(BJ) less sure.", "ωB97M-V": 4.03, "PBE0-D3(BJ)": 4.08, "r²SCAN-D4": 4.13, "B2GP-PLYP-D3(BJ)": 4.63}, {"member": "e⁻ + Mo(NtBu)2Cl2 → Mo(NtBu)Cl2 + NtBu⁻", "note": "The double hybrid lies 0.72 eV outside the other functionals' range for this value. Either side may be wrong, as where one determinant describes a species badly.", "ωB97M-V": 3.9, "PBE0-D3(BJ)": 4.09, "r²SCAN-D4": 4.18, "B2GP-PLYP-D3(BJ)": 4.9}], "agreement": {"margin": 0.05, "all methods": {"on_each_member's_sign": {"agree": 3, "disagree": 0}, "on_each_pair's_order": {"agree": 1, "disagree": 1, "too_close_to_tell": 1}}, "PBE0-D3(BJ) against ωB97M-V": {"on_each_member's_sign": {"agree": 3, "disagree": 0}, "on_each_pair's_order": {"agree": 2, "disagree": 0, "too_close_to_tell": 1}, "mean_difference": 0.187, "mean_absolute_difference_as_percent_of_the_mean_size": 4.6, "mean_absolute_difference_in_changes_between_members_as_percent_of_their_mean_size": 73.0}, "r²SCAN-D4 against ωB97M-V": {"on_each_member's_sign": {"agree": 3, "disagree": 0}, "on_each_pair's_order": {"agree": 2, "disagree": 0, "too_close_to_tell": 1}, "mean_difference": 0.293, "mean_absolute_difference_as_percent_of_the_mean_size": 7.2, "mean_absolute_difference_in_changes_between_members_as_percent_of_their_mean_size": 108.1}, "B2GP-PLYP-D3(BJ) against ωB97M-V": {"on_each_member's_sign": {"agree": 3, "disagree": 0}, "on_each_pair's_order": {"agree": 1, "disagree": 1, "too_close_to_tell": 1}, "mean_difference": 0.733, "mean_absolute_difference_as_percent_of_the_mean_size": 18.0, "mean_absolute_difference_in_changes_between_members_as_percent_of_their_mean_size": 108.1}}}, {"quantity": "the threshold at 0 K of dissociative ionisation, in eV", "methods_and_checks": ["A threshold is the least energy that an electron has to bring for the parts at rest, with no barrier or resonance calculated, and a negative one means that the step gives out energy. Single points in PySCF, in a triple-zeta basis with diffuse functions (quadruple zeta for CCSD(T)), on ωB97X-D3(BJ) structures, with a shared spin–orbit shift and, unless the value is vertical, zero-point energy. A member may never have been made. Each ion has the lowest form that any start reached. Other isomers weren't searched for, and may lie lower. The check that follows covers only the members that are marked as within it. On 16 measured thresholds of dissociative ionisation (of halomethanes, three hydrides and three carbonyls), ωB97M-V is off by a mean of 0.25 eV (2.1%), which passes the limit of 3% that was set beforehand, as do its trends."], "members": [{"member": "e⁻ + Mo(NtBu)2 → Mo(NtBu)⁺ + NtBu + 2 e⁻", "note": "The methods disagree on the spin of Mo(NtBu)2: the singlet is lower in B2GP-PLYP-D3(BJ), by up to 0.08 eV. The relaxed Mo(NtBu)2 is taken as the triplet in every method. In the reference determinant of B2GP-PLYP-D3(BJ), Mo(NtBu)⁺ is a mixture of spins (⟨S²⟩ is 4.16, against 3.75 for a pure quartet), which makes B2GP-PLYP-D3(BJ) less sure.", "ωB97M-V": 10.54, "PBE0-D3(BJ)": 10.45, "r²SCAN-D4": 10.57, "B2GP-PLYP-D3(BJ)": 11.12}, {"member": "e⁻ + Mo(NtBu)2Cl → Mo(NtBu)Cl⁺ + NtBu + 2 e⁻", "note": "In the reference determinant of B2GP-PLYP-D3(BJ), Mo(NtBu)2Cl is a mixture of spins (⟨S²⟩ is 0.91, against 0.75 for a pure doublet), which makes B2GP-PLYP-D3(BJ) less sure. In the reference determinant of B2GP-PLYP-D3(BJ), Mo(NtBu)Cl⁺ is a mixture of spins (⟨S²⟩ is 2.28, against 2.00 for a pure triplet), which makes B2GP-PLYP-D3(BJ) less sure.", "ωB97M-V": 11.63, "PBE0-D3(BJ)": 11.59, "r²SCAN-D4": 11.7, "B2GP-PLYP-D3(BJ)": 12.19}, {"member": "e⁻ + Mo(NtBu)2Cl2 → Mo(NtBu)Cl2⁺ + NtBu + 2 e⁻", "note": "The double hybrid lies 0.69 eV outside the other functionals' range for this value. Either side may be wrong, as where one determinant describes a species badly.", "ωB97M-V": 12.16, "PBE0-D3(BJ)": 12.12, "r²SCAN-D4": 12.1, "B2GP-PLYP-D3(BJ)": 12.84}], "agreement": {"margin": 0.05, "all methods": {"on_each_member's_sign": {"agree": 3, "disagree": 0}, "on_each_pair's_order": {"agree": 3, "disagree": 0}}, "PBE0-D3(BJ) against ωB97M-V": {"on_each_member's_sign": {"agree": 3, "disagree": 0}, "on_each_pair's_order": {"agree": 3, "disagree": 0}, "mean_difference": -0.0567, "mean_absolute_difference_as_percent_of_the_mean_size": 0.5, "mean_absolute_difference_in_changes_between_members_as_percent_of_their_mean_size": 3.1}, "r²SCAN-D4 against ωB97M-V": {"on_each_member's_sign": {"agree": 3, "disagree": 0}, "on_each_pair's_order": {"agree": 3, "disagree": 0}, "mean_difference": 0.0133, "mean_absolute_difference_as_percent_of_the_mean_size": 0.5, "mean_absolute_difference_in_changes_between_members_as_percent_of_their_mean_size": 8.0}, "B2GP-PLYP-D3(BJ) against ωB97M-V": {"on_each_member's_sign": {"agree": 3, "disagree": 0}, "on_each_pair's_order": {"agree": 3, "disagree": 0}, "mean_difference": 0.607, "mean_absolute_difference_as_percent_of_the_mean_size": 5.3, "mean_absolute_difference_in_changes_between_members_as_percent_of_their_mean_size": 7.4}}}, {"quantity": "the threshold at 0 K of dissociative attachment, with the electron on what remains, in eV", "methods_and_checks": ["A threshold is the least energy that an electron has to bring for the parts at rest, with no barrier or resonance calculated, and a negative one means that the step gives out energy. Single points in PySCF, in a triple-zeta basis with diffuse functions (quadruple zeta for CCSD(T)), on ωB97X-D3(BJ) structures, with a shared spin–orbit shift and, unless the value is vertical, zero-point energy. A member may never have been made. Each ion has the lowest form that any start reached. Other isomers weren't searched for, and may lie lower. Thresholds of attachment aren't checked against measurements."], "members": [{"member": "e⁻ + Mo(NtBu)2 → Mo(NtBu)⁻ + NtBu", "note": "The methods disagree on the spin of Mo(NtBu)2: the singlet is lower in B2GP-PLYP-D3(BJ), by up to 0.08 eV. The relaxed Mo(NtBu)2 is taken as the triplet in every method. In the reference determinant of B2GP-PLYP-D3(BJ), Mo(NtBu)⁻ is a mixture of spins (⟨S²⟩ is 4.26, against 3.75 for a pure quartet), which makes B2GP-PLYP-D3(BJ) less sure.", "ωB97M-V": 3.75, "PBE0-D3(BJ)": 3.94, "r²SCAN-D4": 4.03, "B2GP-PLYP-D3(BJ)": 4.5}, {"member": "e⁻ + Mo(NtBu)2Cl → Mo(NtBu)Cl⁻ + NtBu", "note": "ωB97M-V lies 0.34 eV outside the other functionals' range for this value, so the main value is unsure. In smaller compounds of transition metals where it did so, CCSD(T) usually lay towards the others. In the reference determinant of B2GP-PLYP-D3(BJ), Mo(NtBu)2Cl is a mixture of spins (⟨S²⟩ is 0.91, against 0.75 for a pure doublet), which makes B2GP-PLYP-D3(BJ) less sure. Its own record has more doubts.", "ωB97M-V": 2.93, "PBE0-D3(BJ)": 3.27, "r²SCAN-D4": 3.52, "B2GP-PLYP-D3(BJ)": 3.54}, {"member": "e⁻ + Mo(NtBu)2Cl2 → Mo(NtBu)Cl2⁻ + NtBu", "note": "The methods disagree on the spin of Mo(NtBu)Cl2⁻: the quartet is lower in PBE0-D3(BJ) and r²SCAN-D4, by up to 0.05 eV. The relaxed Mo(NtBu)Cl2⁻ is taken as the doublet in every method. ωB97M-V lies 0.34 eV outside the other functionals' range for this value, so the main value is unsure. In smaller compounds of transition metals where it did so, CCSD(T) usually lay towards the others.", "ωB97M-V": 2.59, "PBE0-D3(BJ)": 2.93, "r²SCAN-D4": 3.11, "B2GP-PLYP-D3(BJ)": 3.59}], "agreement": {"margin": 0.05, "all methods": {"on_each_member's_sign": {"agree": 3, "disagree": 0}, "on_each_pair's_order": {"agree": 2, "disagree": 0, "too_close_to_tell": 1}}, "PBE0-D3(BJ) against ωB97M-V": {"on_each_member's_sign": {"agree": 3, "disagree": 0}, "on_each_pair's_order": {"agree": 3, "disagree": 0}, "mean_difference": 0.29, "mean_absolute_difference_as_percent_of_the_mean_size": 9.4, "mean_absolute_difference_in_changes_between_members_as_percent_of_their_mean_size": 12.9}, "r²SCAN-D4 against ωB97M-V": {"on_each_member's_sign": {"agree": 3, "disagree": 0}, "on_each_pair's_order": {"agree": 3, "disagree": 0}, "mean_difference": 0.463, "mean_absolute_difference_as_percent_of_the_mean_size": 15.0, "mean_absolute_difference_in_changes_between_members_as_percent_of_their_mean_size": 26.7}, "B2GP-PLYP-D3(BJ) against ωB97M-V": {"on_each_member's_sign": {"agree": 3, "disagree": 0}, "on_each_pair's_order": {"agree": 2, "disagree": 0, "too_close_to_tell": 1}, "mean_difference": 0.787, "mean_absolute_difference_as_percent_of_the_mean_size": 25.5, "mean_absolute_difference_in_changes_between_members_as_percent_of_their_mean_size": 33.6}}}]}